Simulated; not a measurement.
{"formula": "Mn(SeO3)2", "space_group": "P2_1/c", "property": "phonon spectrum", "method": {"name": "harmonic phonons by finite displacements in r²SCAN+U", "program": "The DFT code for the forces and phonopy 4.13 for the interpolation, with our own scripts for the force constants and sums", "known_error": "In our tests of r²SCAN on magnetic insulators, mostly with a U, the highest optical frequency at Γ, without any longitudinal shift, was typically 1% from the measured one and at worst 35% (17 crystals), and the entropy, which lacks the spins' part, up to 22% too low (4)."}, "notes": ["The force constants are from frozen waves at 12 distinct wavevectors, on a superlattice that is at least 13 Å across.", "The LO–TO splitting is from Born charges and ε∞ found by perturbation theory with PBEsol+U, on the crystal as relaxed in PBEsol+U, with a U of 3.9 eV on Mn, so the longitudinal modes and the highest frequency are less sure than the rest.", "The sums over the modes are given whether or not the crystal survives to each temperature, and leave out anharmonicity, thermal expansion and the spins' part.", "An instability between the calculated wavevectors could be missed, as could a weak one to a uniform strain.", "The Debye temperature is that of a Debye spectrum with the same mean frequency, and can lie far from the usual one, which rests on the sound waves.", "The dispersion's lines are in the reciprocal axes of the conventional cell, and run from Γ up to the wave that doubles the primitive cell. A point with * is interpolated, which is least sure for the lowest branches, and can make a real mode imaginary. At ζ = 0 the longitudinal modes have their shift for that direction.", "Wavevectors q are in the reciprocal axes of the conventional cell.", "The remaining notes are on the crystal's structure and ground state.", "In our tests on oxides, the gap in r²SCAN with a U missed measured ones by 0.5 eV on average, and was about as often too wide as too narrow.", "r²SCAN+U can choose the wrong magnetic order, or give one to a crystal that really has none."], "structure": {"cell": {"a": 5.074, "b": 6.812, "c": 8.817, "beta": 124.28}, "sites": [["Mn", "2a", 0, 0, 0], ["Se", "4e", 0.3126, 0.1733, 0.7989], ["O", "4e", 0.1946, 0.0863, 0.2451], ["O", "4e", 0.2866, 0.7172, 0.5862], ["O", "4e", 0.2922, 0.1603, 0.9881]], "relaxed_in": "r²SCAN+U (U = 1.7 eV on Mn)", "starting_structure": "a calculated one from the Materials Project"}, "values": {"has_imaginary_modes": false, "highest_frequency_cm-1": 829, "optical_frequencies_at_gamma_cm-1": [78, 95, 129, 133, 137, 144, 160, 163, 166, 176, 209, 212, 216, 234, 237, 243, 256, 258, 280, 298, 330, 335, 336, 341, 365, 367, 378, 458, 464, 468, 483, 508, 513, 520, 534, 547, 560, 598, 599, 624, 627, 659, 659, 681, 685, 700, 783, 818, 824, 827, 828], "frequencies_at_zone_boundary_cm-1": {"q = (0, 1/2, 1/2)": [44, 44, 67, 67, 104, 104, 110, 110, 144, 144, 173, 173, 209, 209, 215, 215, 230, 230, 249, 249, 280, 280, 301, 301, 337, 337, 354, 354, 374, 374, 464, 464, 480, 480, 512, 512, 520, 520, 545, 545, 608, 608, 635, 635, 655, 655, 683, 683, 776, 776, 826, 826, 827, 827], "q = (0, 1/2, 0)": [55, 55, 65, 65, 108, 108, 116, 116, 145, 145, 162, 162, 203, 203, 220, 220, 234, 234, 252, 252, 272, 272, 302, 302, 342, 342, 361, 361, 371, 371, 471, 471, 479, 479, 500, 500, 520, 520, 583, 583, 600, 600, 628, 628, 677, 677, 684, 684, 773, 773, 823, 823, 826, 826], "q = (1/2, 1/2, 0)": [56, 56, 107, 107, 119, 119, 144, 144, 152, 152, 167, 167, 205, 205, 224, 224, 241, 241, 261, 261, 273, 273, 300, 300, 318, 318, 340, 340, 366, 366, 478, 478, 484, 484, 498, 498, 544, 544, 570, 570, 585, 585, 653, 653, 660, 660, 680, 680, 783, 783, 819, 819, 824, 824], "q = (1/2, 0, 0)": [64, 82, 92, 108, 108, 113, 134, 139, 147, 160, 172, 179, 186, 216, 223, 234, 241, 241, 259, 263, 279, 290, 294, 300, 302, 303, 328, 347, 379, 393, 454, 460, 493, 496, 498, 508, 534, 542, 547, 550, 591, 595, 641, 643, 663, 663, 691, 694, 788, 794, 816, 816, 826, 827], "q = (0, 0, 1/2)": [66, 66, 73, 73, 91, 91, 122, 122, 153, 153, 163, 163, 184, 184, 229, 229, 238, 238, 243, 243, 275, 275, 306, 306, 334, 334, 362, 362, 380, 380, 468, 468, 484, 484, 493, 493, 526, 526, 584, 584, 607, 607, 624, 624, 674, 674, 684, 684, 778, 778, 824, 824, 826, 826], "q = (1/2, 0, 1/2)": [82, 82, 101, 101, 109, 109, 125, 125, 147, 147, 178, 178, 209, 209, 226, 226, 249, 249, 260, 260, 273, 273, 299, 299, 315, 315, 340, 340, 364, 364, 483, 483, 489, 489, 493, 493, 542, 542, 576, 576, 580, 580, 651, 651, 662, 662, 679, 679, 793, 793, 816, 816, 826, 826], "q = (1/2, 1/2, 1/2)": [89, 89, 93, 93, 102, 102, 138, 138, 142, 142, 179, 179, 213, 213, 239, 239, 242, 242, 256, 256, 264, 264, 302, 302, 312, 312, 332, 332, 384, 384, 457, 457, 491, 491, 505, 505, 546, 546, 553, 553, 588, 588, 640, 640, 664, 664, 693, 693, 787, 787, 821, 821, 821, 821]}, "dispersion_cm-1": {"(ζ, 0, 0)": {"ζ = 0": [0, 0, 0, 78, 95, 129, 133, 137, 145, 160, 163, 168, 176, 209, 212, 217, 237, 239, 243, 256, 258, 280, 298, 330, 335, 336, 359, 367, 378, 388, 458, 464, 468, 483, 508, 513, 533, 539, 547, 560, 598, 601, 624, 645, 659, 681, 685, 700, 773, 783, 818, 824, 827, 828], "ζ = 1/4*": [51, 66, 92, 98, 106, 110, 118, 137, 138, 154, 163, 166, 192, 212, 220, 222, 226, 245, 256, 267, 271, 274, 289, 311, 322, 340, 348, 351, 371, 382, 462, 466, 480, 491, 510, 511, 520, 532, 570, 573, 590, 591, 634, 646, 669, 672, 679, 691, 783, 795, 815, 821, 825, 825], "ζ = 1/2": [64, 82, 92, 108, 108, 113, 134, 139, 147, 160, 172, 179, 186, 216, 223, 234, 241, 241, 259, 263, 279, 290, 294, 300, 302, 303, 328, 347, 379, 393, 454, 460, 493, 496, 498, 508, 534, 542, 547, 550, 591, 595, 641, 643, 663, 663, 691, 694, 788, 794, 816, 816, 826, 827]}, "(0, ζ, 0)": {"ζ = 0": [0, 0, 0, 78, 95, 129, 133, 138, 144, 160, 163, 166, 176, 209, 212, 217, 234, 237, 244, 256, 264, 291, 298, 332, 335, 336, 341, 365, 367, 379, 458, 464, 468, 483, 513, 520, 521, 547, 552, 560, 599, 604, 627, 633, 659, 681, 685, 700, 749, 783, 818, 824, 827, 828], "ζ = 1/4*": [29, 39, 46, 81, 89, 116, 132, 135, 139, 149, 165, 167, 186, 210, 214, 216, 232, 243, 247, 260, 261, 279, 296, 322, 336, 343, 347, 365, 369, 377, 464, 469, 469, 485, 501, 519, 520, 525, 572, 572, 600, 603, 627, 632, 663, 682, 685, 693, 758, 782, 820, 824, 827, 827], "ζ = 1/2": [55, 55, 65, 65, 108, 108, 116, 116, 145, 145, 162, 162, 203, 203, 220, 220, 234, 234, 252, 252, 272, 272, 302, 302, 342, 342, 361, 361, 371, 371, 471, 471, 479, 479, 500, 500, 520, 520, 583, 583, 600, 600, 628, 628, 677, 677, 684, 684, 773, 773, 823, 823, 826, 826]}, "(0, 0, ζ)": {"ζ = 0": [0, 0, 0, 78, 95, 129, 133, 137, 146, 160, 163, 170, 176, 209, 212, 217, 235, 238, 243, 256, 258, 280, 298, 330, 335, 336, 352, 367, 377, 378, 458, 464, 468, 483, 508, 515, 533, 547, 547, 560, 598, 618, 624, 627, 659, 681, 685, 700, 757, 783, 819, 824, 827, 828], "ζ = 1/4*": [34, 43, 45, 81, 87, 121, 128, 130, 150, 158, 161, 161, 179, 199, 221, 222, 233, 239, 246, 252, 259, 289, 291, 323, 331, 337, 357, 365, 378, 380, 466, 466, 469, 484, 503, 508, 524, 533, 567, 581, 595, 618, 624, 625, 662, 682, 685, 692, 765, 783, 820, 825, 827, 827], "ζ = 1/2": [66, 66, 73, 73, 91, 91, 122, 122, 153, 153, 163, 163, 184, 184, 229, 229, 238, 238, 243, 243, 275, 275, 306, 306, 334, 334, 362, 362, 380, 380, 468, 468, 484, 484, 493, 493, 526, 526, 584, 584, 607, 607, 624, 624, 674, 674, 684, 684, 778, 778, 824, 824, 826, 826]}}, "density_of_states": {"bin_width_cm-1": 50, "percent_of_modes": [1, 7, 10, 6, 11, 8, 8, 5, 0, 8, 7, 6, 4, 8, 0, 4, 7]}, "mean_frequency_cm-1": 401, "mean_frequency_by_element_cm-1": {"Mn": 345, "Se": 247, "O": 461}, "debye_temperature_of_the_mean_frequency_K": 768, "widest_gap_cm-1": 56, "branch_groups": [{"branches": 30, "range_cm-1": [0, 398], "kinetic_energy_percent": {"O": 53, "Se": 32, "Mn": 15}}, {"branches": 18, "range_cm-1": [454, 700], "kinetic_energy_percent": {"O": 81, "Se": 10}}, {"branches": 2, "range_cm-1": [749, 802], "kinetic_energy_percent": {"O": 87, "Se": 12}}, {"branches": 4, "range_cm-1": [814, 829], "kinetic_energy_percent": {"O": 91}}], "zero_point_energy_meV_per_atom": 74.5, "vibrational_free_energy_meV_per_atom": {"50 K": 74, "100 K": 73, "200 K": 64, "298 K": 49, "600 K": -32, "1000 K": -194}, "vibrational_entropy_J_per_K_mol_atoms": {"50 K": 1.3, "100 K": 4.6, "200 K": 11.8, "298 K": 18.2, "600 K": 32.6, "1000 K": 44.6}, "isochoric_heat_capacity_J_per_K_mol_atoms": {"50 K": 2.8, "100 K": 7.2, "200 K": 13.9, "298 K": 18.0, "600 K": 22.7, "1000 K": 24.1}, "isochoric_specific_heat_at_298_K_J_per_g_K": 0.524, "mean_on_site_force_constant_N_per_m": {"Mn": 473, "Se": 485, "O": 248}, "rms_displacement_along_one_axis_at_298_K_Å": {"Mn": 0.074, "Se": 0.085, "O": 0.099}, "rms_displacement_along_one_axis_at_0_K_Å": {"Mn": 0.037, "Se": 0.039, "O": 0.058}, "rms_displacement_by_axis_at_298_K_Å": {"Mn": {"a": 0.066, "b": 0.081, "c": 0.073}, "Se": {"a": 0.078, "b": 0.09, "c": 0.083}, "O": {"a": 0.094, "b": 0.102, "c": 0.099}}}, "ground_state": {"method": "r²SCAN+U", "program": "dft", "energy_above_hull_meV_per_atom": 0, "magnetic_order": "ferromagnetic"}, "notes_on_the_results": {"notes": ["The optical frequencies at Γ are without the shift of the longitudinal modes, which takes none above the highest.", "The zone's boundary is listed only where a wave doubles the cell. The softest mode there has 44% of its kinetic energy on Se, 33% on O and 23% on Mn.", "The forces are those of its calculated ferromagnetic order at 0 K."]}, "run_times": {"this_property": ["r²SCAN+U single point, 188 runs (spin-polarised): from 17 s (18 atoms, 128 k-points) to 4.2 min (72 atoms, 32 k-points) on 16 vCPUs, summing to 4.7 h.", "PBEsol+U single point (18 atoms, 40 k-points, spin-polarised): 15 s on 4 vCPUs (AMD EPYC).", "PBEsol+U single point (18 atoms, 160 k-points, spin-polarised): 9 s on 16 vCPUs (AMD EPYC).", "PBEsol+U relaxation (18 atoms, 40 k-points, spin-polarised, 7 steps): 13 s on 16 vCPUs (AMD EPYC).", "PBEsol+U single point with band energies, 2 runs (18 atoms, 160 k-points, spin-polarised): 14 s (bands at 37 k-points) and 19 s (bands at 92 k-points) on 16 vCPUs (AMD EPYC).", "PBEsol+U DFPT permittivity and Born charges with their ground state (18 atoms, 60 k-points, 360-point k-mesh for the field's response in a reduced basis, spin-polarised): 4.0 min on 16 vCPUs (AMD EPYC).", "phonopy, phonon spectrum and thermal properties from given force constants (18 atoms): 12 s on 4 vCPUs (Intel Xeon).", "phonopy, phonon density of states from given force constants (18 atoms): 4 s on 4 vCPUs (Intel Xeon).", "phonopy, phonon dispersion from given force constants (18 atoms): 2 s on 4 vCPUs (Intel Xeon).", "Together these used 77 vCPU-hours."]}}